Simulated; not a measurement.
{"formula": "MnB2", "space_group": "P6/mmm", "property": "altermagnetism and spin splitting", "method": {"name": "r²SCAN", "program": "dft", "known_error": "Its classing of a given order agreed with a second analysis for all 137 antiferromagnets in our tests, so it is as sure as the calculated order and structure."}, "notes": ["The remaining notes are on the crystal's structure and ground state.", "r²SCAN can give a metal moments that are too large, or that the real one lacks, and can choose the wrong order."], "structure": {"cell": {"a": 3.005, "c": 3.021}, "sites": [["Mn", "1a", 0, 0, 0], ["B", "2d", "1/3", "2/3", 0.5]], "relaxed_in": "r²SCAN", "starting_structure": "a measured one from the Crystallography Open Database"}, "values": {"is_altermagnet": false, "largest_spin_moment_within_a_sphere_μB": 2.9}, "measured": ["Measured: ordered moment 2.6 μB (powder, for Mn, neutron diffraction).", "Measured: ordered moment 2.6 μB (for Mn, by neutron diffraction)."], "ground_state": {"method": "r²SCAN", "program": "dft", "energy_above_hull_meV_per_atom": 3, "magnetic_order": "antiferromagnetic"}, "notes_on_the_results": {"notes": ["In the calculated order, spins are parallel out to 3.01 Å, and opposed in all of the Mn–Mn pairs at 3.02 Å and in all at 4.26 Å. The real crystal's pattern can be another.", "It isn't an altermagnet, since a translation takes one spin's atoms to the other's, which makes the two spins' bands the same at every k-point. None of the orders that were searched is one."]}}